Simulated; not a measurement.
{"formula": "KLiBi2F8", "space_group": "P-1", "property": "electric field gradients and quadrupole couplings", "method": {"name": "r²SCAN", "program": "dft", "known_error": "In our tests on 74 crystals, 83 quadrupole couplings of various elements lay typically 10% from the measured ones, and within 25% four times in five, though small ones can be far off."}, "notes": ["The gradients are for atoms at rest. Vzz is the tensor's principal value of largest size. A coupling is the size of eQVzz/h, for the isotope's tabulated quadrupole moment Q (Stone, IAEA, INDC(NDS)-0833, 2021, and for Bi arXiv:2503.19488). A site's number counts its element's sites in the structure's order. The gradients are calculated with harder PAW data than usual, which can change the gradients at elements other than Bi by about a tenth.", "Spin–orbit coupling is left out, which can move the gradients at and beside Bi. In our tests it moved some heavy elements' by next to nothing, and Bi's in Bi₂Se₃ by over half.", "The remaining notes are on the crystal's structure and ground state.", "Without spin–orbit coupling, the gap in r²SCAN of a compound of Pb, Bi or Po can be far wider than the real one, as it is in PbTe and Bi₂Te₃.", "With spin–orbit coupling a gap in r²SCAN is usually too narrow, so it needn't be nearer the real one than the gap without."], "caution": "Some of these results are doubtful; see the notes after them.", "values": {"sites": {"K": {"Vzz_1e21_V_per_m2": 1.11, "asymmetry": 0.73, "isotope": "39K", "quadrupole_coupling_size_MHz": 1.62, "highest_NQR_line_MHz": 0.881}, "Li": {"Vzz_1e21_V_per_m2": -0.33, "asymmetry": 0.18, "isotope": "7Li", "quadrupole_coupling_size_MHz": 0.318, "highest_NQR_line_MHz": 0.16}, "Bi": {"Vzz_1e21_V_per_m2": -8.28, "asymmetry": 0.43, "Vzz_axis": "towards a neighbouring F", "isotope": "209Bi", "quadrupole_coupling_size_MHz": 84.5, "highest_NQR_line_MHz": 13.9}, "F1": {"Vzz_1e21_V_per_m2": 7.59, "asymmetry": 0.3}, "F2": {"Vzz_1e21_V_per_m2": 4.23, "asymmetry": 0.49}, "F3": {"Vzz_1e21_V_per_m2": -5.1, "asymmetry": 0.97}, "F4": {"Vzz_1e21_V_per_m2": 5.88, "asymmetry": 0.47}}}, "structure": {"cell": {"a": 4.094, "b": 5.831, "c": 7.724, "alpha": 96.06, "beta": 91.47, "gamma": 89.56}, "sites": [["K", "1a", 0, 0, 0], ["Li", "1b", 0, 0, 0.5], ["Bi", "2i", 0.4715, 0.4609, 0.7409], ["F", "2i", 0.0018, 0.3585, 0.2424], ["F", "2i", 0.0402, 0.1914, 0.7034], ["F", "2i", 0.4772, 0.7336, 0.5483], ["F", "2i", 0.5015, 0.7202, 0.9901]], "relaxed_in": "r²SCAN", "starting_structure": "a calculated one from the Alexandria database"}, "ground_state": {"method": "r²SCAN", "program": "dft", "energy_above_hull_meV_per_atom": 69, "magnetic_order": "none"}, "notes_on_the_results": {"notes": ["By Löwdin's projections, Bi's p orbital along the axis of Vzz holds 0.42 electrons, and the two across it 0.41 each on average. These counts move charge from anions to cations, so they compare only between sites with like neighbours, and to about 0.03 electron. In our tests an imbalance of under 0.2 electron followed the gradient poorly.", "Where the asymmetry is near 1, Vzz's sign and axis say little."]}, "run_times": {"this_property": ["r²SCAN single point with electric field gradients (12 atoms, 216 k-points, 800 eV cutoff): 22 s on 16 vCPUs (Intel Xeon).", "r²SCAN single point (12 atoms, 216 k-points): 10 s on 16 vCPUs (Intel Xeon).", "Together these used 8.5 vCPU-minutes."]}}